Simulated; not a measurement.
{"formula": "FeP3O9", "space_group": "P-1", "property": "effective masses", "method": {"name": "r²SCAN+U without spin–orbit coupling or phonons, as the bare bands' conductivity masses, averaged over each edge's carriers at 300 K", "program": "The DFT code and BoltzTraP2 26.3.1"}, "notes": ["A carrier's mass is the harmonic mean over directions.", "The distance to the next band is the least at one k-point, among the states within 0.1 eV of the edge.", "The moments are held in their order, which a real crystal may have lost at 300 K. Another order, even of nearly the same energy, can halve or double a heavy mass.", "Values are capped at 50 mₑ. A heavier mass is only rough, and the interpolation's noise can make it far too light.", "These masses can depend strongly on the U, and with the same U two codes differed by a quarter in one of our tests. Real carriers in such a crystal may hop as small polarons, which are left out.", "The remaining notes are on the crystal's structure and ground state.", "In our tests on oxides, the gap in r²SCAN with a U missed measured ones by 0.5 eV on average, and was about as often too wide as too narrow.", "r²SCAN+U can choose the wrong magnetic order, or give one to a crystal that really has none."], "caution": "Some of these results are doubtful; see the notes after them.", "values": {"electron_mass_mₑ": "over 50", "electron_masses_by_direction_mₑ": {"at 2° from b": "over 50", "at 12° from [10−1]": "over 50", "at 14° from [101]": "over 50"}, "electron_density_of_states_mass_mₑ": 22, "effective_density_of_conduction_states_at_300_K_per_cm3": 2.6e+21, "distance_to_the_next_conduction_band_of_its_spin_eV": 0.0, "hole_mass_mₑ": 21, "hole_masses_by_direction_mₑ": {"at 7° from b": 11, "at 7° from [101]": 21, "at 9° from [10−1]": "over 50"}, "hole_density_of_states_mass_mₑ": 12, "effective_density_of_valence_states_at_300_K_per_cm3": 1.1e+21, "distance_to_the_next_valence_band_of_its_spin_eV": 0.0}, "structure": {"cell": {"a": 6.937, "b": 7.293, "c": 6.508, "alpha": 86.78, "beta": 90.64, "gamma": 74.24}, "sites": [["Fe", "2i", 0.0992, 0.1376, 0.1472], ["P", "2i", 0.0175, 0.2277, 0.6478], ["P", "2i", 0.2416, 0.4526, 0.8706], ["P", "2i", 0.4029, 0.7596, 0.3349], ["O", "2i", 0.0628, 0.0806, 0.8306], ["O", "2i", 0.088, 0.1533, 0.4463], ["O", "2i", 0.1114, 0.3965, 0.6907], ["O", "2i", 0.2131, 0.6693, 0.3643], ["O", "2i", 0.1638, 0.6622, 0.8904], ["O", "2i", 0.2373, 0.325, 0.058], ["O", "2i", 0.3344, 0.9258, 0.1767], ["O", "2i", 0.4965, 0.7767, 0.5308], ["O", "2i", 0.4593, 0.4132, 0.7898]], "relaxed_in": "r²SCAN+U (U = 2.5 eV on Fe)", "starting_structure": "a calculated one from the Materials Project"}, "ground_state": {"method": "r²SCAN+U", "program": "dft", "energy_above_hull_meV_per_atom": 59, "magnetic_order": "antiferromagnetic"}, "notes_on_the_results": {"notes": ["Electrons: 52 mₑ at 2° from b, 560 at 12° from [10−1] and 6300 at 14° from [101], with a harmonic mean of 140. Their density-of-states mass, with all bands and valleys, is 22.0 mₑ. At the edge's own wavevector, the next band of its spin lies 0.04 eV higher. Among the states within 0.1 eV of the edge, that vertical distance falls to zero.", "Holes: 10.9 mₑ at 7° from b, 20.6 at 7° from [101] and 440 at 9° from [10−1], with a harmonic mean of 21.1. Their density-of-states mass, with all bands and valleys, is 12.3 mₑ. At the edge's own wavevector, the next band of its spin lies 0.03 eV lower. Among the states within 0.1 eV of the edge, that vertical distance falls to zero.", "The magnetic cell is twice as large as the crystal's primitive cell. That folds the bands, so the next band can be the same one, brought from another wavevector.", "The remaining notes are on the crystal's structure and ground state.", "The crystal's relaxation moved far from the starting structure.", "The crystal lies 59 meV per atom above another structure of this formula, a measured one (COD 1520966) in space group Cc."], "on_the_method": {"known_error": "We have no test on magnets or on bands as narrow as its electrons' and holes', whose masses depend strongly on the functional and the U, and whose real carriers often hop as small polarons."}}, "run_times": {"this_property": ["r²SCAN+U single point with band energies, 6 runs (52 atoms, 72 k-points, spin-polarised): from 2.5 min (bands at 50 k-points) to 8.4 min (bands at 160 k-points) on 16 vCPUs (Intel Xeon), summing to 25 min.", "BoltzTraP2, band interpolation and Boltzmann transport (52 atoms, 28 bands, 98 irreducible k-points): 7 s on 4 vCPUs (AMD EPYC).", "Together these used 6.8 vCPU-hours."]}}